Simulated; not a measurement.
{"formula": "NaUVO6", "space_group": "P2_1/c", "property": "electric field gradients and quadrupole couplings", "method": {"name": "r²SCAN", "program": "dft", "known_error": "In our tests on 74 crystals, 83 quadrupole couplings of various elements lay typically 10% from the measured ones, and within 25% four times in five, though small ones can be far off."}, "notes": ["The gradients are for atoms at rest. Vzz is the tensor's principal value of largest size. A coupling is the size of eQVzz/h, for the isotope's tabulated quadrupole moment Q (Stone, IAEA, INDC(NDS)-0833, 2021). A site's number counts its element's sites in the structure's order. The gradients are calculated with harder PAW data than usual, which can change the gradients at elements other than U by about a tenth.", "Spin–orbit coupling is left out, which can move the gradients at and beside U. In our tests it moved some heavy elements' by next to nothing, and Bi's in Bi₂Se₃ by over half.", "The remaining notes are on the crystal's structure and ground state.", "Where empty 5f levels set the gap, that in r²SCAN can be far narrower than a hybrid functional's, and we haven't tested it against measurement.", "With spin–orbit coupling a gap in r²SCAN is usually too narrow, so it needn't be nearer the real one than the gap without."], "caution": "Some of these results are doubtful; see the notes after them.", "structure": {"cell": {"a": 6.072, "b": 8.306, "c": 10.412, "beta": 98.09}, "sites": [["Na", "4e", 0.0246, 0.2068, 0.3144], ["U", "4e", 0.4878, 0.0197, 0.1835], ["V", "4e", 0.3679, 0.6492, 0.9581], ["O", "4e", 0.1172, 0.6403, 0.988], ["O", "4e", 0.2025, 0.0829, 0.149], ["O", "4e", 0.2254, 0.0446, 0.7761], ["O", "4e", 0.37, 0.7107, 0.7888], ["O", "4e", 0.4408, 0.0629, 0.3978], ["O", "4e", 0.4582, 0.6531, 0.5083]], "relaxed_in": "r²SCAN", "starting_structure": "a calculated one from the Materials Project"}, "values": {"sites": {"Na": {"Vzz_1e21_V_per_m2": -0.8, "asymmetry": 0.56, "isotope": "23Na", "quadrupole_coupling_size_MHz": 2.02, "highest_NQR_line_MHz": 1.06}, "U": {"Vzz_1e21_V_per_m2": 91.0, "asymmetry": 0.32, "Vzz_axis": "towards a neighbouring O"}, "V": {"Vzz_1e21_V_per_m2": 1.23, "asymmetry": 0.52, "isotope": "51V", "quadrupole_coupling_size_MHz": 1.54, "highest_NQR_line_MHz": 0.321}, "O1": {"Vzz_1e21_V_per_m2": 0.51, "asymmetry": 0.82, "isotope": "17O", "quadrupole_coupling_size_MHz": 0.318, "highest_NQR_line_MHz": 0.087}, "O2": {"Vzz_1e21_V_per_m2": 1.02, "asymmetry": 0.57, "isotope": "17O", "quadrupole_coupling_size_MHz": 0.629, "highest_NQR_line_MHz": 0.179}, "O3": {"Vzz_1e21_V_per_m2": 1.12, "asymmetry": 0.72, "isotope": "17O", "quadrupole_coupling_size_MHz": 0.692, "highest_NQR_line_MHz": 0.192}, "O4": {"Vzz_1e21_V_per_m2": -3.83, "asymmetry": 0.32, "isotope": "17O", "quadrupole_coupling_size_MHz": 2.37, "highest_NQR_line_MHz": 0.697}, "O5": {"Vzz_1e21_V_per_m2": -3.64, "asymmetry": 0.47, "isotope": "17O", "quadrupole_coupling_size_MHz": 2.25, "highest_NQR_line_MHz": 0.649}, "O6": {"Vzz_1e21_V_per_m2": -4.55, "asymmetry": 0.2, "isotope": "17O", "quadrupole_coupling_size_MHz": 2.82, "highest_NQR_line_MHz": 0.838}}}, "ground_state": {"method": "r²SCAN", "program": "dft", "energy_above_hull_meV_per_atom": 0, "magnetic_order": "none"}, "notes_on_the_results": {"notes": ["Where the asymmetry is near 1, Vzz's sign and axis say little.", "The remaining notes are on the crystal's structure and ground state.", "The ground state's band edges weren't searched for again with spin–orbit coupling, so its gap with that may be too wide."]}, "run_times": {"this_property": ["r²SCAN single point with electric field gradients (36 atoms, 90 k-points, 800 eV cutoff): 87 s on 16 vCPUs (AMD EPYC)."]}}